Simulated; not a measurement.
{"formula": "YRuRhP2", "space_group": "I-4m2", "property": "optical response and colour of a metal", "method": {"name": "r²SCAN", "program": "dft", "known_error": "In our tests on 21 metals, its reflectance near 633 nm missed the measured one by 4 percentage points in the median, but by 19 to 28 in copper, TiN and AuAl₂, and in an earlier test by 38 in VN."}, "notes": ["The spectrum is that of independent particles, without local fields or spin–orbit coupling. The free electrons' damping isn't calculated, but taken as 0.1 eV. The transitions between bands are smeared by 0.1 eV, and their lifetimes, which would smooth peaks and dips, are left out.", "A reflectance is a flat surface's at normal incidence, and the colour is that of its mirror reflection in daylight. They and ε are means over polarisations. The film is free-standing and has that mean ε, and the sunlight is AM1.5G. The sphere is far smaller than the wavelength, and a value for a range is a mean over photon energy.", "The lowest plasmon is taken as the first energy at which ε₁ rises through zero with an ε₂ under 2, or under 5 if that zero is sharp. The strongest peak of energy loss can lie far higher. Over 8 eV ε₁ often grazes zero, so the plasmon can be many eV wide, and another zero could have counted. Its energy hasn't been tested against measurement."], "structure": {"cell": {"a": 3.982, "c": 9.711}, "sites": [["Y", "2a", 0, 0, 0], ["Ru", "2c", 0, 0.5, 0.25], ["Rh", "2d", 0, 0.5, 0.75], ["P", "4e", 0, 0, 0.3821]], "relaxed_in": "r²SCAN", "starting_structure": "a calculated one from the Alexandria database"}, "values": {"unscreened_plasma_energy_of_free_electrons_eV": 4.44, "least_unscreened_plasma_energy_over_polarisations_eV": 3.77, "polarisation_of_plasmon_and_onset": "along c", "lowest_plasmon_eV": 18.5, "interband_onset_eV": null, "reflectance_percent": {"450 nm": 44, "550 nm": 47, "633 nm": 52, "650 nm": 52}, "permittivity_at_633_nm": {"ε1": 0.43, "ε2": 17}, "interband_ε2": {"0.5 eV": 24, "0.75 eV": 27, "1 eV": 26, "1.25 eV": 30, "1.5 eV": 24, "2 eV": 16, "3 eV": 13, "5 eV": 10}, "colour_CIELAB": {"L*": 75, "a*": 2, "b*": 4, "C*": 4}, "sunlight_absorbed_by_an_opaque_piece_percent": 46, "daylight_through_a_10_nm_film_percent": 30, "width_of_hyperbolic_range_eV": 0.0, "absorption_of_a_small_sphere_in_water_um2_per_um3": {"400 to 700 nm": 17, "700 to 1350 nm": 5.0}, "mean_interband_ε2_from_800_to_2500_nm": 27}, "ground_state": {"method": "r²SCAN", "program": "dft", "energy_above_hull_meV_per_atom": 42, "magnetic_order": "none"}, "notes_on_the_results": {"notes": ["The free electrons' plasma energy is 4.44 eV (3.8 across c and 5.5 along c). The plasmon is given for light polarised along c, where the crystal conducts best. That polarisation's ε₁ first rises through zero at 2.74 eV, but with an ε₂ of 8.3 that is too damped to count as a plasmon. The lowest zero that is sharp, or has little loss, is the plasmon at 18.50 eV.", "Up to 8 eV, the mean ε₂ of the transitions between bands has local peaks of 30 at 1.2 eV and 12 at 4.3 eV. For light polarised along c, the ε₂ of the transitions between bands is already over 1 at 0.3 eV, the lowest energy that is looked at, so no onset is given. A clear window, in which it stays under 1 just above the plasmon, is looked for only where the plasmon lies under 5 eV.", "At 633 nm, by axis, ε is 3.2 + 18i across c and −5.1 + 14i along c. Depending on the polarisation, it reflects 50% across c and 57% along c, a contrast of 7 points.", "The absorption of a small sphere of it in water has no strong, clear peak between 0.5 and 5 eV, but rises to 42 μm² per μm³ by 5 eV. The sphere's plasmon needs ε₁ near −3.5 and a small ε₂.", "From 0.66 eV to 2.74 eV, ε₁ is negative for one polarisation and positive for another, and that is the widest of several such stretches. But to count as hyperbolic it has to be larger in size than ε₂ in both, and no such range is 0.05 eV wide. Within that stretch it comes nearest at 0.95 eV, where ε is 11 + 23i across c and −18 + 39i along c."]}, "run_times": {"this_property": ["r²SCAN single point with independent-particle optics (5 atoms, 864 k-points, 67 bands, k·p interpolation between the k-points): 54 s on 4 vCPUs (Intel Xeon)."]}}